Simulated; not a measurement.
{"formula": "BrF", "space_group": "P2_12_12_1", "property": "effective masses", "method": {"name": "r²SCAN+rVV10 without spin–orbit coupling or phonons, as the bare bands' conductivity masses, averaged over each edge's carriers at 300 K", "program": "The DFT code and BoltzTraP2 26.3.1"}, "notes": ["A carrier's mass is the harmonic mean over directions.", "The distance to the next band is the least at one k-point, among the states within 0.1 eV of the edge.", "Coordinates of k are in the reciprocal axes of the conventional cell.", "The remaining notes are on the crystal's structure and ground state.", "The gap of a halide in r²SCAN+rVV10 is typically 25 to 35% too narrow, by our tests."], "caution": "Some of these results are doubtful; see the notes after them.", "structure": {"cell": {"a": 6.696, "b": 7.721, "c": 6.78}, "sites": [["Br", "4a", 0.0889, 0.0643, 0.1855], ["Br", "4a", 0.1499, 0.7437, 0.7698], ["F", "4a", 0.0361, 0.377, 0.8617], ["F", "4a", 0.1526, 0.3925, 0.4262]], "relaxed_in": "r²SCAN+rVV10", "starting_structure": "a calculated one from the Alexandria database"}, "values": {"electron_mass_mₑ": 3.6, "electron_masses_by_direction_mₑ": {"along b": 2.7, "along a": 2.8, "along c": 10}, "electron_density_of_states_mass_mₑ": 5.5, "effective_density_of_conduction_states_at_300_K_per_cm3": 3.2e+20, "conduction_bottom_at": "near k = (0.13, 0, 0)", "distance_to_the_next_conduction_band_eV": 0.0, "hole_mass_mₑ": 6.2, "hole_masses_by_direction_mₑ": {"along c": 4.7, "along a": 5.4, "along b": 12}, "hole_density_of_states_mass_mₑ": 8.0, "effective_density_of_valence_states_at_300_K_per_cm3": 5.7e+20, "valence_top_at": "near k = (0, 0.33, 0)", "distance_to_the_next_valence_band_eV": 0.0}, "ground_state": {"method": "r²SCAN+rVV10", "program": "dft", "energy_above_hull_meV_per_atom": 36, "magnetic_order": "none"}, "notes_on_the_results": {"on_the_method": {"known_error": "We have no test on bands as narrow as its electrons' and holes', whose masses depend strongly on the functional, and whose real carriers often hop as small polarons."}}, "run_times": {"this_property": ["r²SCAN+rVV10 single point with band energies, 5 runs (16 atoms, 36 k-points): from 6 s (bands at 36 k-points) to 44 s (bands at 320 k-points) on 16 vCPUs, summing to 2.0 min.", "r²SCAN+rVV10 single point with band energies (16 atoms, 36 k-points, bands at 2 k-points): 20 s on 4 vCPUs (Intel Xeon).", "BoltzTraP2, band interpolation and Boltzmann transport (16 atoms, 8 bands, 479 irreducible k-points): 5 s on 4 vCPUs (AMD EPYC).", "Together these used 34 vCPU-minutes."]}}